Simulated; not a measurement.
{"formula": "K2NpF6", "space_group": "Immm", "property": "magnetic ground state among collinear orders", "method": {"name": "r²SCAN+U (U = 1 eV on Np)", "program": "dft", "known_error": "Our tests don't give its error for the magnetic order of a compound of Np or Pu, and it can choose the wrong order, or give one to a crystal that really has none."}, "notes": ["The moments are spins alone, and a site's is that within a sphere whose radius is about 0.4 of its atom's shortest bond.", "The values with spin–orbit coupling rest on a further run, with no atom moved and the spins started along c. All the others leave it out. A small change in an actinide's spin doesn't show that the coupling matters little.", "The moments on neptunium are the spins alone, without the orbital moment, which opposes the spin and is usually as large or larger. The real moments on neptunium, and their order, may be quite different, or they may vanish."], "caution": "Some of these results are doubtful; see the notes after them.", "structure": {"cell": {"a": 4.073, "b": 6.089, "c": 12.3}, "sites": [["K", "4i", 0, 0, 0.332], ["Np", "2a", 0, 0, 0], ["F", "4h", 0, 0.2979, 0.5], ["F", "8l", 0, 0.2232, 0.1409]], "relaxed_in": "r²SCAN+U (U = 1 eV on Np)", "starting_structure": "a calculated one, made by putting other elements into a structure from the Materials Project or the Crystallography Open Database and relaxing it with the learned potential PET-OMat"}, "values": {"magnetic_order": "ferromagnetic", "kind_of_order_is_decided_in_this_method": false, "net_moment_μB_per_formula_unit": 3.0, "magnetisation_T": 0.23, "site_moments_μB": {"Np": 2.6}, "with_spin_orbit": {"sizes_of_spin_moments_μB": {"Np": 2.49}, "net_spin_moment_μB_per_formula_unit": 2.89}, "without_it_on_the_same_k_points": {"sizes_of_spin_moments_μB": {"Np": 2.6}, "net_spin_moment_μB_per_formula_unit": 3.0}, "list_of_orders": [{"order": "spins opposed in none of the Np–Np pairs at 4.07 Å, none at 6.09 Å and all at 7.16 Å", "energy_meV_per_magnetic_atom": 0.0}, {"order": "parallel spins", "energy_meV_per_magnetic_atom": 0}, {"order": "spins opposed in none of the Np–Np pairs at 4.07 Å, all at 6.09 Å and half at 7.16 Å", "energy_meV_per_magnetic_atom": 0.1}, {"order": "spins opposed in all of the Np–Np pairs at 4.07 Å, none at 6.09 Å and half at 7.16 Å", "energy_meV_per_magnetic_atom": 0.7}]}, "ground_state": {"method": "r²SCAN+U", "program": "dft", "energy_above_hull_meV_per_atom": 0}, "notes_on_the_results": {"notes": ["By their coarse meshes of k-points, the list's energies can be several meV off.", "The lowest orders that were compared lie within 1 meV per magnetic atom of each other, so in this method the crystal would order only below about 10 K, if at all, unless other pairs of spins couple more strongly.", "The magnetic order is undecided, since the lowest states are too close to rank with confidence. One of them has opposed spins and no net moment, and the values are for another.", "This is the lowest state found from six collinear starts. The list's distances and energies, per Np, are from rougher runs with fewer k-points, on the structure relaxed from parallel spins. With the full k-points, and relaxed only where that promised a gain, the best other state lies within 0.1 meV per Np of it. In the rougher runs, an opposed order at +0.8 meV per Np has a gap in r²SCAN+U that is 0.09 eV wider than parallel spins'. The list leaves out further states, from +0.8 up.", "The electrons with a U may settle in several states, and this is the lowest that a search found in this cell."]}}